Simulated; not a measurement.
{"reaction": "GaMe2Cl → GaMe2 + Cl", "what": "Loss of Cl from chlorodimethylgallium as a radical, in the gas", "ligands": {"Me": "methyl"}, "about": "Each species is calculated as one uncharged molecule in vacuum, in its lowest form found, whatever its form in a real solid, liquid or vapour. Molecules are chosen to fill series, and some have never been made.", "series": ["Loss of Cl from MMe2Cl as a radical, in the gas", "Loss of X from GaMe2X as a radical, in the gas", "Loss of Cl from GaClZ2 as a radical, in the gas", "Loss of Cl from GaClₙMe₃₋ₙ as a radical, in the gas"], "method": {"program": "The DFT code, in Gaussian basis sets, with all electrons and scalar relativity (X2C).", "structures": "Shapes, conformers and spins were searched with the learned potential OrbMol-v2. The lowest few of each spin were then relaxed in PBE0-D3(BJ), which also gave the harmonic vibrations. That used x2c-TZVPPall on C and H, and the energies' basis on other atoms.", "energies": "Single points on those structures, each with a search for lower electronic states, in x2c-TZVPPall (quadruple zeta from K on) with added diffuse functions, and with no counterpoise correction. Open shells are unrestricted, and so is a singlet where that lowers it. Each species has the spin that is lowest in ωB97M-V, which is the main method. ωB97M(2) is a double hybrid.", "CCSD(T)": "On restricted Hartree–Fock orbitals, in x2c-TZVPPall, plus MP2's change on going to x2c-QZVPPall with added diffuse functions. Hf to Hg instead have cc-pwCVTZ-PP and cc-pwCVQZ-PP, with core potentials. The valence is correlated, with any shells just under it, and the rest is frozen. It isn't extrapolated to a complete basis.", "thermal_terms": "An ideal gas at 1 bar, of rigid rotors with PBE0-D3(BJ)'s unscaled harmonic vibrations. The entropy of modes under about 100 cm⁻¹ is damped by Grimme's formula. Only one conformer counts, so entropies and free energies of floppy molecules are rough. All the methods share these terms, and the spin–orbit shift.", "charges_and_bond_orders": "Intrinsic charges and spin populations come from the DFT code's own form of intrinsic atomic orbitals, and bond orders are Wiberg–Mayer indices in similar orbitals.", "spin_orbit_coupling": "Only degenerate radicals' first-order lowering is counted, from their PBE0 orbitals, or for a free atom from the DFT code's built-in PBE atom."}, "check_against_measurements": "This reaction counts as unchecked, as the check had too few cases like it. On 36 measured main-group bond enthalpies (nearly all to H, halogens or alkyls, and none of them to Ga or In), ωB97M-V is off by a mean of 10 kJ/mol (3.1%), and passes the marks that were set beforehand.", "check_of_the_search": "Of 139 random reactions that were searched again, with 2.5 times the effort and other random starts, 0 of 263 species and 2 of 32 saddles came out over 4 kJ/mol lower. The largest fall in a barrier was 41 kJ/mol (13%). The reaction enthalpies moved by a mean of 0.1 kJ/mol (0.04%). That leaves out 1 whose repeat hadn't ended.", "products_less_reactants": {"enthalpy_at_298_K_kJ_per_mol": {"ωB97M-V": 458.7, "PBE0-D3(BJ)": 453.8, "r²SCAN-D4": 455.8, "ωB97M(2)": 459.7, "CCSD(T)": 456.9}, "agreement": "The 5 values agree on its sign. They span 6 kJ/mol, or 1% of ωB97M-V's.", "its_parts_kJ_per_mol": {"ωB97M-V electronic energy": 467.8, "spin–orbit shift": -3.7, "PBE0-D3(BJ) zero-point energy": -8.0, "heating to 298 K": 2.6}, "PBE0-D3(BJ)_entropy_at_298_K_J_per_mol_K": 132, "ωB97M-V_Gibbs_energy_at_1_bar_kJ_per_mol": {"298 K": 419, "500 K": 392, "700 K": 365}, "D3(BJ)_dispersion's_part_of_PBE0's_value_kJ_per_mol": 4.2}, "the_broken_bond_in_PBE0-D3(BJ)": {"ligand": "Cl", "distances_Å": {"Ga–Cl": 2.169}, "bond_order": 0.94, "relaxed_force_constant_N_per_m": 205, "ligand's_intrinsic_charge_e": -0.37, "ligand's_Bader_charge_e": -0.65, "electronic_energy_to_part_the_unrelaxed_fragments_kJ_per_mol": 470, "their_relaxation_afterwards_kJ_per_mol": {"the rest": -8, "the ligand": 0}}, "ceilings_on_the_rate": {"method": "A rough ceiling, as no path was searched: the equilibrium constant, times the rate at which the two products would rejoin if every collision of hard spheres 5 Å across did so, and at most kT/h. A barrier to rejoining, a change of spin or the need to line up makes the real rate lower, perhaps by powers of ten. It's the forward rate alone, in the high-pressure limit, so a small molecule at a reactor's pressure can be far slower, and a surface far faster. The rates aren't checked against measurements, and an error of 10 kJ/mol changes one 8-fold at 300 °C. The methods share their entropies, whose error can be tenfold too, and isn't in the spread.", "200 °C": {"log10_of_the_rate_per_s": {"ωB97M-V": -33.8, "PBE0-D3(BJ)": -33.3, "r²SCAN-D4": -33.5, "ωB97M(2)": -33.9, "CCSD(T)": -33.6}, "spread_across_methods_in_powers_of_ten": 0.7, "in_ωB97M-V": {"set_by": "the products' parting", "ΔH_kJ_per_mol": 459, "log10_of_the_prefactor_of_exp(−ΔH/RT)_per_s": 16.9}}, "300 °C": {"log10_of_the_rate_per_s": {"ωB97M-V": -25.0, "PBE0-D3(BJ)": -24.6, "r²SCAN-D4": -24.7, "ωB97M(2)": -25.1, "CCSD(T)": -24.8}, "spread_across_methods_in_powers_of_ten": 0.5, "in_ωB97M-V": {"set_by": "the products' parting", "ΔH_kJ_per_mol": 459, "log10_of_the_prefactor_of_exp(−ΔH/RT)_per_s": 16.9}}, "400 °C": {"log10_of_the_rate_per_s": {"ωB97M-V": -18.8, "PBE0-D3(BJ)": -18.4, "r²SCAN-D4": -18.6, "ωB97M(2)": -18.9, "CCSD(T)": -18.7}, "spread_across_methods_in_powers_of_ten": 0.5, "in_ωB97M-V": {"set_by": "the products' parting", "ΔH_kJ_per_mol": 459, "log10_of_the_prefactor_of_exp(−ΔH/RT)_per_s": 16.8}}}, "species": [{"species": "GaMe2Cl", "name": "chlorodimethylgallium", "formula": "C2H6ClGa", "spin": "singlet", "starts_relaxed": {"by the learned potential": 16, "by DFT, until clearly higher": 1}, "in_PBE0-D3(BJ)": {"bonds_to_the_centre": [{"ligand": "Me", "count": 2, "distances_Å": {"Ga–C": 1.942}, "bond_order": 0.88, "relaxed_force_constant_N_per_m": 244, "ligand's_intrinsic_charge_e": -0.28}, {"ligand": "Cl", "count": 1, "distances_Å": {"Ga–Cl": 2.169}, "bond_order": 0.94, "relaxed_force_constant_N_per_m": 205, "ligand's_intrinsic_charge_e": -0.37}], "angles_degrees": {"C–Ga–C": [133], "C–Ga–Cl": [113]}, "centre's_charge_e": {"intrinsic": 0.92, "Bader": 1.39}, "dipole_moment_D": 2.95, "highest_filled_level_eV": -7.84, "orbital_gap_eV": 6.94, "zero_point_energy_kJ_per_mol": 191.0, "entropy_at_298_K_J_per_mol_K": 356, "strongest_harmonic_infrared_bands_[cm⁻¹,km/mol]": [[383, 60], [619, 42], [750, 32], [786, 71], [1230, 17]], "atoms_Å": "Ga 0.000 0.000 0.000; C 0.459 -0.712 -1.748; H -0.442 -0.772 -2.360; H 1.148 -0.028 -2.246; H 0.916 -1.699 -1.684; C 0.182 -0.686 1.807; H 0.639 -1.675 1.826; H -0.803 -0.737 2.275; H 0.790 0.001 2.398; Cl -0.910 1.967 -0.086"}}, {"species": "GaMe2", "name": "dimethylgallium", "formula": "C2H6Ga", "spin": "doublet", "⟨S²⟩_in_ωB97M-V": 0.752, "starts_relaxed": {"by the learned potential": 16, "by DFT, until clearly higher": 1}, "in_PBE0-D3(BJ)": {"bonds_to_the_centre": [{"ligand": "Me", "count": 2, "distances_Å": {"Ga–C": 1.987}, "bond_order": 0.91, "relaxed_force_constant_N_per_m": 194, "ligand's_intrinsic_charge_e": -0.29}], "angles_degrees": {"C–Ga–C": [119]}, "centre's_charge_e": {"intrinsic": 0.59, "Bader": 0.81}, "centre's_intrinsic_spin_population": 0.76, "dipole_moment_D": 0.6, "highest_filled_level_eV": -4.92, "orbital_gap_eV": 3.0, "zero_point_energy_kJ_per_mol": 183.1, "entropy_at_298_K_J_per_mol_K": 323, "strongest_harmonic_infrared_bands_[cm⁻¹,km/mol]": [[501, 15], [542, 47], [774, 46], [3034, 21], [3117, 23]], "atoms_Å": "Ga 0.000 0.000 0.000; C -1.288 1.513 0.033; H -2.284 1.221 0.361; H -0.901 2.288 0.702; H -1.352 1.936 -0.973; C 1.880 0.365 -0.533; H 2.501 -0.528 -0.547; H 2.306 1.087 0.170; H 1.880 0.819 -1.527"}}, {"species": "Cl", "name": "chlorine atom", "formula": "Cl", "smiles": "[Cl]", "spin": "doublet", "⟨S²⟩_in_ωB97M-V": 0.752}], "run_times": ["search over shapes, conformers and spins, with the learned potential OrbMol-v2, 2 runs (9 to 10 atoms): 26 to 27 s each on 4 vCPUs (AMD EPYC).", "PBE0-D3(BJ) relaxations and vibrations, in the DFT code, 3 runs (1 to 10 atoms): 5 to 94 s each on 4 vCPUs (AMD EPYC, Intel Xeon).", "single points in four functionals, with PBE0's charges and bond orders, in the DFT code, 3 runs (1 to 10 atoms): 7 to 62 s each on 4 vCPUs (AMD EPYC, Intel Xeon).", "CCSD(T) in a triple-zeta basis, and MP2 in a quadruple-zeta one, in the DFT code, 2 runs (9 to 10 atoms): 34 to 42 s each on 8 vCPUs (AMD EPYC).", "CCSD(T) in a triple-zeta basis, and MP2 in a quadruple-zeta one, in the DFT code (1 atoms): 4 s on 4 vCPUs (AMD EPYC).", "PBE0-D3(BJ) single points of the two unrelaxed fragments, in the DFT code (9 atoms): 8 s on 4 vCPUs (AMD EPYC)."]}